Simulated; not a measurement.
{"series": "On α-PdCl₂(110), one Pd atom takes one OCH₃ after another", "what_changes": "their number", "about": "These values are gathered from the members' own records, and the series may have further members that aren't given here. A pair of members is compared in the methods that have both. The methods disagree on it if two put it in opposite orders, each by more than any stated margin, and it's otherwise too close to tell if one is within that margin. Signs are counted likewise. A percentage is null where the mean size is within the margin. Agreement between methods doesn't show that they're right.", "quantities": [{"quantity": "the energy to take up the last ligand from its acid, in eV", "methods_and_checks": ["A model of a step in thermal atomic layer etching. Materials and reagents are varied systematically, so this pair needn't be a known or workable etch. Each value is the energy of its equation's right side less the left, so a large positive one is a very unfavourable step. What isn't in square brackets is a gas. Each gas is the one written molecule, though some would condense or form dimers, as those of Al and Ga do strongly. Plane-wave PAW DFT, with no zero-point terms. Learned potentials proposed the structures, r²SCAN+rVV10 converged them, and any other method is a single point on those. RPBE has no dispersion term, so can put a state that dispersion binds, as it does a large adsorbed molecule, far too high. This sort missed our check against the temperatures at which chlorosilanes and TiCl₄ begin to etch fluoride powders, which tests only an order. Over 17 cases, the energy of an atom's whole removal from one flat face in r²SCAN+rVV10 put 28 of 38 like pairs (74%) in the measured order, where the mark was 75% and chance gives 50%. Those cases rest on seven slabs, and no other ligand or sort of surface was tested. With two or more ligands on the atom, one search alone can miss a far lower form. "], "members": [{"member": "1", "note": "[surface] + CH₃OH → [Pd with 1 OCH₃] + HCl.", "r²SCAN+rVV10": 0.57, "HSE06-D3(BJ)": 0.77, "rev-vdW-DF2": 0.56, "RPBE": 0.75}, {"member": "2", "note": "[Pd with 1 OCH₃] + CH₃OH → [Pd with 2 OCH₃] + HCl.", "r²SCAN+rVV10": 0.71, "HSE06-D3(BJ)": 0.9, "rev-vdW-DF2": 0.7, "RPBE": 0.8}], "agreement": {"margin": 0.03, "all methods but RPBE": {"on_each_member's_sign": {"agree": 2, "disagree": 0}, "on_each_pair's_order": {"agree": 1, "disagree": 0}}, "all methods": {"on_each_member's_sign": {"agree": 2, "disagree": 0}, "on_each_pair's_order": {"agree": 1, "disagree": 0}}, "HSE06-D3(BJ) against r²SCAN+rVV10": {"on_each_member's_sign": {"agree": 2, "disagree": 0}, "on_each_pair's_order": {"agree": 1, "disagree": 0}, "mean_difference": 0.195, "mean_absolute_difference_as_percent_of_the_mean_size": 30.5, "mean_absolute_difference_in_changes_between_members_as_percent_of_their_mean_size": 7.1}, "rev-vdW-DF2 against r²SCAN+rVV10": {"on_each_member's_sign": {"agree": 2, "disagree": 0}, "on_each_pair's_order": {"agree": 1, "disagree": 0}, "mean_difference": -0.01, "mean_absolute_difference_as_percent_of_the_mean_size": 1.6, "mean_absolute_difference_in_changes_between_members_as_percent_of_their_mean_size": 0.0}, "RPBE against r²SCAN+rVV10": {"on_each_member's_sign": {"agree": 2, "disagree": 0}, "on_each_pair's_order": {"agree": 1, "disagree": 0}, "mean_difference": 0.135, "mean_absolute_difference_as_percent_of_the_mean_size": 21.1, "mean_absolute_difference_in_changes_between_members_as_percent_of_their_mean_size": 64.3}}}, {"quantity": "the energy for the atom to leave with its ligands, in eV", "methods_and_checks": ["A model of a step in thermal atomic layer etching. Materials and reagents are varied systematically, so this pair needn't be a known or workable etch. Each value is the energy of its equation's right side less the left, so a large positive one is a very unfavourable step. What isn't in square brackets is a gas. Each gas is the one written molecule, though some would condense or form dimers, as those of Al and Ga do strongly. Plane-wave PAW DFT, with no zero-point terms. Learned potentials proposed the structures, r²SCAN+rVV10 converged them, and any other method is a single point on those. RPBE has no dispersion term, so can put a state that dispersion binds, as it does a large adsorbed molecule, far too high. This sort missed our check against the temperatures at which chlorosilanes and TiCl₄ begin to etch fluoride powders, which tests only an order. Over 17 cases, the energy of an atom's whole removal from one flat face in r²SCAN+rVV10 put 28 of 38 like pairs (74%) in the measured order, where the mark was 75% and chance gives 50%. Those cases rest on seven slabs, and no other ligand or sort of surface was tested. With two or more ligands on the atom, one search alone can miss a far lower form. "], "members": [{"member": "1", "note": "[Pd with 1 OCH₃] → [vacancy] + PdCl(OCH₃). The Pd ion's spin changes, on which methods differ much. In r²SCAN+rVV10 the vacancy can heal by 1.3 eV.", "r²SCAN+rVV10": 5.17, "HSE06-D3(BJ)": 5.38, "rev-vdW-DF2": 4.5, "RPBE": 2.07}, {"member": "2", "note": "[Pd with 2 OCH₃] → [vacancy] + Pd(OCH₃)₂. The Pd ion's spin changes, on which methods differ much. In r²SCAN+rVV10 the vacancy can heal by 1.3 eV.", "r²SCAN+rVV10": 5.21, "HSE06-D3(BJ)": 5.33, "rev-vdW-DF2": 4.47, "RPBE": 2.0}], "agreement": {"margin": 0.03, "all methods but RPBE": {"on_each_member's_sign": {"agree": 2, "disagree": 0}, "on_each_pair's_order": {"agree": 0, "disagree": 1}}, "all methods": {"on_each_member's_sign": {"agree": 2, "disagree": 0}, "on_each_pair's_order": {"agree": 0, "disagree": 1}}, "HSE06-D3(BJ) against r²SCAN+rVV10": {"on_each_member's_sign": {"agree": 2, "disagree": 0}, "on_each_pair's_order": {"agree": 0, "disagree": 1}, "mean_difference": 0.165, "mean_absolute_difference_as_percent_of_the_mean_size": 3.2, "mean_absolute_difference_in_changes_between_members_as_percent_of_their_mean_size": 225.0}, "rev-vdW-DF2 against r²SCAN+rVV10": {"on_each_member's_sign": {"agree": 2, "disagree": 0}, "on_each_pair's_order": {"agree": 0, "disagree": 0, "too_close_to_tell": 1}, "mean_difference": -0.705, "mean_absolute_difference_as_percent_of_the_mean_size": 13.6, "mean_absolute_difference_in_changes_between_members_as_percent_of_their_mean_size": 175.0}, "RPBE against r²SCAN+rVV10": {"on_each_member's_sign": {"agree": 2, "disagree": 0}, "on_each_pair's_order": {"agree": 0, "disagree": 1}, "mean_difference": -3.16, "mean_absolute_difference_as_percent_of_the_mean_size": 60.8, "mean_absolute_difference_in_changes_between_members_as_percent_of_their_mean_size": 275.0}}}, {"quantity": "the energy of the whole removal from this site, in eV", "methods_and_checks": ["A model of a step in thermal atomic layer etching. Materials and reagents are varied systematically, so this pair needn't be a known or workable etch. Each value is the energy of its equation's right side less the left, so a large positive one is a very unfavourable step. What isn't in square brackets is a gas. Each gas is the one written molecule, though some would condense or form dimers, as those of Al and Ga do strongly. Plane-wave PAW DFT, with no zero-point terms. Learned potentials proposed the structures, r²SCAN+rVV10 converged them, and any other method is a single point on those. RPBE has no dispersion term, so can put a state that dispersion binds, as it does a large adsorbed molecule, far too high. This sort missed our check against the temperatures at which chlorosilanes and TiCl₄ begin to etch fluoride powders, which tests only an order. Over 17 cases, the energy of an atom's whole removal from one flat face in r²SCAN+rVV10 put 28 of 38 like pairs (74%) in the measured order, where the mark was 75% and chance gives 50%. Those cases rest on seven slabs, and no other ligand or sort of surface was tested. With two or more ligands on the atom, one search alone can miss a far lower form. "], "members": [{"member": "1", "note": "[surface] + CH₃OH → [vacancy] + PdCl(OCH₃) + HCl. The Pd ion's spin changes, on which methods differ much. In r²SCAN+rVV10 the vacancy can heal by 1.3 eV.", "r²SCAN+rVV10": 5.75, "HSE06-D3(BJ)": 6.16, "rev-vdW-DF2": 5.06, "RPBE": 2.82}, {"member": "2", "note": "[surface] + 2 CH₃OH → [vacancy] + Pd(OCH₃)₂ + 2 HCl. The Pd ion's spin changes, on which methods differ much. In r²SCAN+rVV10 the vacancy can heal by 1.3 eV.", "r²SCAN+rVV10": 6.49, "HSE06-D3(BJ)": 7.0, "rev-vdW-DF2": 5.73, "RPBE": 3.55}], "agreement": {"margin": 0.03, "all methods but RPBE": {"on_each_member's_sign": {"agree": 2, "disagree": 0}, "on_each_pair's_order": {"agree": 1, "disagree": 0}}, "all methods": {"on_each_member's_sign": {"agree": 2, "disagree": 0}, "on_each_pair's_order": {"agree": 1, "disagree": 0}}, "HSE06-D3(BJ) against r²SCAN+rVV10": {"on_each_member's_sign": {"agree": 2, "disagree": 0}, "on_each_pair's_order": {"agree": 1, "disagree": 0}, "mean_difference": 0.46, "mean_absolute_difference_as_percent_of_the_mean_size": 7.5, "mean_absolute_difference_in_changes_between_members_as_percent_of_their_mean_size": 13.5}, "rev-vdW-DF2 against r²SCAN+rVV10": {"on_each_member's_sign": {"agree": 2, "disagree": 0}, "on_each_pair's_order": {"agree": 1, "disagree": 0}, "mean_difference": -0.725, "mean_absolute_difference_as_percent_of_the_mean_size": 11.8, "mean_absolute_difference_in_changes_between_members_as_percent_of_their_mean_size": 9.5}, "RPBE against r²SCAN+rVV10": {"on_each_member's_sign": {"agree": 2, "disagree": 0}, "on_each_pair's_order": {"agree": 1, "disagree": 0}, "mean_difference": -2.94, "mean_absolute_difference_as_percent_of_the_mean_size": 48.0, "mean_absolute_difference_in_changes_between_members_as_percent_of_their_mean_size": 1.4}}}, {"quantity": "the energy of the whole removal from the bulk crystal, in eV", "methods_and_checks": ["A model of a step in thermal atomic layer etching. Materials and reagents are varied systematically, so this pair needn't be a known or workable etch. Each value is the energy of its equation's right side less the left, so a large positive one is a very unfavourable step. What isn't in square brackets is a gas. Each gas is the one written molecule, though some would condense or form dimers, as those of Al and Ga do strongly. Plane-wave PAW DFT, with no zero-point terms. Learned potentials proposed the structures, r²SCAN+rVV10 converged them, and any other method is a single point on those. RPBE has no dispersion term, so can put a state that dispersion binds, as it does a large adsorbed molecule, far too high. This sort missed our check against the temperatures at which chlorosilanes and TiCl₄ begin to etch fluoride powders, which tests only an order. Over 17 cases, the energy of an atom's whole removal from one flat face in r²SCAN+rVV10 put 28 of 38 like pairs (74%) in the measured order, where the mark was 75% and chance gives 50%. Those cases rest on seven slabs, and no other ligand or sort of surface was tested. With two or more ligands on the atom, one search alone can miss a far lower form. "], "members": [{"member": "1", "note": "[Pd's share of the crystal] + CH₃OH → PdCl(OCH₃) + HCl. The Pd ion's spin changes, on which methods differ much.", "r²SCAN+rVV10": 3.45, "HSE06-D3(BJ)": 3.61, "rev-vdW-DF2": 3.13, "RPBE": 1.92}, {"member": "2", "note": "[Pd's share of the crystal] + 2 CH₃OH → Pd(OCH₃)₂ + 2 HCl. The Pd ion's spin changes, on which methods differ much.", "r²SCAN+rVV10": 4.2, "HSE06-D3(BJ)": 4.46, "rev-vdW-DF2": 3.8, "RPBE": 2.65}], "agreement": {"margin": 0.03, "all methods but RPBE": {"on_each_member's_sign": {"agree": 2, "disagree": 0}, "on_each_pair's_order": {"agree": 1, "disagree": 0}}, "all methods": {"on_each_member's_sign": {"agree": 2, "disagree": 0}, "on_each_pair's_order": {"agree": 1, "disagree": 0}}, "HSE06-D3(BJ) against r²SCAN+rVV10": {"on_each_member's_sign": {"agree": 2, "disagree": 0}, "on_each_pair's_order": {"agree": 1, "disagree": 0}, "mean_difference": 0.21, "mean_absolute_difference_as_percent_of_the_mean_size": 5.5, "mean_absolute_difference_in_changes_between_members_as_percent_of_their_mean_size": 13.3}, "rev-vdW-DF2 against r²SCAN+rVV10": {"on_each_member's_sign": {"agree": 2, "disagree": 0}, "on_each_pair's_order": {"agree": 1, "disagree": 0}, "mean_difference": -0.36, "mean_absolute_difference_as_percent_of_the_mean_size": 9.4, "mean_absolute_difference_in_changes_between_members_as_percent_of_their_mean_size": 10.7}, "RPBE against r²SCAN+rVV10": {"on_each_member's_sign": {"agree": 2, "disagree": 0}, "on_each_pair's_order": {"agree": 1, "disagree": 0}, "mean_difference": -1.54, "mean_absolute_difference_as_percent_of_the_mean_size": 40.3, "mean_absolute_difference_in_changes_between_members_as_percent_of_their_mean_size": 2.7}}}]}